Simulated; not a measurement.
{"fragment": "Rh(CH2CHCCH2)", "formula": "RhC4H5", "face": "Rh(211)", "about": "Part of a network of reactions for the thermal atomic layer deposition of Rh on itself. The slab was cut from the crystal at rev-vdW-DF2's lattice (a = 3.811 Å), and is 8.4 Å thick, with its lowest 50% of atoms held. It has (111) terraces three atoms wide, between (100) steps. In rev-vdW-DF2's tests of this slab with Cl, CO and an adatom, a finer k-mesh than the energies' moved an energy of adsorption by up to 0.02 eV (1.3%), a wider cell (where the site was the same) by 0.006 eV (0.4%), and more held layers by 0.03 eV (1.7%), where the percentages are of those energies' mean size. The clean slab has no moment in rev-vdW-DF2, but r²SCAN+rVV10 has a magnetic state that is 2 meV an atom lower, which isn't used.", "method": "Plane-wave PAW DFT. rev-vdW-DF2 made the structures and vibrations, from starts that learned potentials proposed, and r²SCAN+rVV10, optB88-vdW and RPBE are single points on those structures. optB88-vdW is close kin to rev-vdW-DF2, so their agreement shows little, and RPBE has no dispersion, so it binds large fragments too weakly. A star marks what is adsorbed. Each fragment is alone in its cell on a clean face, where a film that grows is crowded and rough. Energies are electronic, with no zero-point energy unless they say so. The slab is Rh72, with its lowest 36 atoms held, in a cell of 1.07 nm² by 25 Å, with a dipole correction. Its k-mesh is 2×2 shifted for structures and 3×3 for energies, which are extrapolated from a Gaussian smearing of 0.2 eV. Each energy had a search for lower electronic states. rev-vdW-DF2's also tested for a magnet, and the other methods have spin only where it found one. Free molecules and solids were relaxed in rev-vdW-DF2 too, in cells and meshes of their own, and each method has one cutoff for them and the slab. Atoms count as bonded within 1.22 times the sum of their covalent radii plus 0.1 Å, and hollows of different stacking aren't told apart. Wavenumbers are with the slab held still, so by the reduced mass the stretch of a bond to one of its atoms is too low, by up to about half where that atom is much the lighter.", "search": "The learned potential PET-MAD relaxed 112 starts, which were made by docking it at random sites. It then tried 96 changes to the lowest. Another learned potential relaxed 144 more starts. DFT relaxed 5 of the proposed structures.", "known_errors": ["Against 9 binding energies of H, O and small molecules on Ru, Rh and Ir, derived from measurements, the mean absolute error was 0.33 eV (29% of the mean size) in rev-vdW-DF2, 0.49 (43%) in r²SCAN+rVV10, 0.33 (29%) in optB88-vdW and 0.29 (25%) in RPBE. In rev-vdW-DF2, all of them were too strong. RPBE's error is mostly that of NH₃ and two alkanes, which it binds too weakly or not at all. In rev-vdW-DF2, 7 differences between them of over 0.2 eV (0.61 on average) were 25% off, and 100% had the right sign. So rev-vdW-DF2 missed our pass mark (0.2 eV and 25%, with differences under 50% off and 85% right in sign). Trends between faces are barely tested. No measured case had a halogen, a precursor or a large ligand, or was on Mo or a compound.", "In all 26 whole reactions that were checked against tabulated enthalpies (of metal halides, carbonyls and RuO₄), all four methods put the way from the gaseous precursor to the film too far uphill, by a mean 1.6 to 1.9 eV a molecule (47% to 57% of the mean size). Their spread doesn't show this error, and how it's shared among the steps is unknown.", "A random 75 early fragments were searched again, about three times as hard and from another seed. In rev-vdW-DF2 that found a state over 0.1 eV lower (3% of a mean formation energy) in 6 of them, by at most 0.8 eV. The larger ones among them had had about 50 to 65 starts on PET-MAD, where later ones have 112."], "first_starts_that_became_something_else_on_PET-MAD": {"Rh(CH2CCHCH)* + H*": 1}, "formation_energy_eV": {"reaction": "Rh(solid) + 4 CH4(g) → Rh(CH2CHCCH2)* + 5.5 H2(g)", "rev-vdW-DF2": 3.09, "r²SCAN+rVV10": 3.38, "optB88-vdW": 3.09, "RPBE": 4.41, "range": "1.32 eV, 38% of their mean size (0.29 eV without RPBE)", "signs": "agree"}, "in_rev-vdW-DF2": {"bonded": "Rh to 5 Rh; C to 1 Rh; C to 2 Rh", "bonds_to_the_slab_Å": {"Rh1–Rh(s)": [2.59, 2.62, 2.65, 2.68, 2.7], "C2–Rh(s)": [2.18], "C5–Rh(s)": [1.98, 2.17]}, "own_bonds_Å": {"C2–C5": 1.41, "Rh1–C6": 2.21, "C5–C6": 1.47, "Rh1–C8": 2.14, "C6–C8": 1.41}, "bader_charge_e": -0.1, "bader_charges_e": {"Rh1": 0.12, "C2": -0.1, "C5": -0.2, "C6": -0.06, "C8": -0.11}, "work_function_eV": {"clean": 5.15, "with_it": 4.64}, "d_band_centre_of_the_bonded_atoms_when_clean_eV": -1.73, "largest_move_of_a_slab_atom_Å": 0.13, "wavenumbers_cm-1": "76 103 124 155 162 204 220 317 358 395 466 567 635 678 827 852 864 884 998 1061 1180 1263 1358 1422 1441 2951 2990 3006 3073 3096", "poses_and_their_eV_above_it_on_the_structures_mesh": [["Rh to 5 Rh; C to 1 Rh; C to 2 Rh", 0.0], ["Rh to 5 Rh; C to 1 Rh (×4)", 0.14], ["Rh to 5 Rh; C to 1 Rh (×3)", 0.2], ["Rh to 5 Rh; C to 1 Rh (×4)", 0.2], ["Rh to 5 Rh; C to 1 Rh (×2)", 0.23]], "structure_Å": "Rh1 0.00 0.00 0.81; C2 1.17 -3.98 2.20; H3 0.43 -4.77 2.28; H4 1.97 -4.00 2.96; C5 0.87 -2.76 1.55; C6 1.34 -1.41 1.87; H7 2.36 -1.14 1.54; C8 0.67 -0.55 2.77; H9 -0.19 -0.92 3.33; H10 1.21 0.29 3.21; Rh(s) -1.07 0.98 -1.37; Rh(s) 1.05 -0.73 -1.44; Rh(s) 1.37 1.81 -0.65; Rh(s) -0.43 -2.51 0.08; Rh(s) -2.45 -0.76 0.03; Rh(s) 1.74 -4.13 0.10"}, "run_times": ["a search for a fragment's poses with the learned potential PET-MAD (82 atoms): 1,402 s on 16 vCPUs (Intel Xeon).", "relaxations with a learned potential, and not DFT (82 atoms): 31 s on one shared H100.", "rev-vdW-DF2 relaxation of a slab, 6 runs (72 to 82 atoms): 34 to 471 s each on 16 vCPUs (AMD EPYC, Intel Xeon).", "rev-vdW-DF2 single point on a slab, with a search for lower electronic states, 3 runs (72 to 82 atoms): 25 to 645 s each on 16 vCPUs (AMD EPYC, Intel Xeon).", "r²SCAN+rVV10 single point on a slab, with a search for lower electronic states, 2 runs (72 to 82 atoms): 122 to 456 s each on 16 vCPUs (AMD EPYC, Intel Xeon).", "optB88-vdW single point on a slab, with a search for lower electronic states, 2 runs (72 to 82 atoms): 38 to 121 s each on 16 vCPUs (AMD EPYC, Intel Xeon).", "RPBE single point on a slab, with a search for lower electronic states, 2 runs (72 to 82 atoms): 29 to 71 s each on 16 vCPUs (AMD EPYC, Intel Xeon).", "rev-vdW-DF2 force constants of an adsorbate by finite differences in the DFT code, 2 runs (82 atoms): 516 to 1,253 s each on 16 vCPUs (AMD EPYC, Intel Xeon)."]}